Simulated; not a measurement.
{"formula": "FeSb2S4", "space_group": "Pnma", "property": "sound speeds, the Debye temperature, and rough estimates of the thermal conductivity", "method": {"name": "Christoffel's equation for sound, starting from the crystal as relaxed in r²SCAN+rVV10", "program": "dft", "run_in": "r²SCAN+rVV10", "by_quantity": ["Debye temperature, longitudinal speed of sound, transverse speed of sound: r²SCAN+rVV10, from the elastic constants"], "in_general": "The elastic constants, from strained cells in the ground state's own method, give the speeds and the Debye temperature. Cahill's model gives the conductivity of a glass, and Slack's formula a rough one for the crystal, with no scattering calculated and the anharmonicity guessed from Poisson's ratio. In our test on 51 measured crystals, with r²SCAN's elastic constants, Slack's was typically off by a factor of 2.6, either way. The ground state's own program gives the stresses. Our own scripts fit the elastic constants to them, and apply the published formulas."}, "structure": {"cell": {"a": 11.452, "b": 3.747, "c": 14.103}, "sites": [["Fe", "4c", 0.1828, 0.25, 0.1669], ["Sb", "4c", 0.038, 0.25, 0.614], ["Sb", "4c", 0.3582, 0.25, 0.4355], ["S", "4c", 0.0761, 0.25, 0.3111], ["S", "4c", 0.1989, 0.25, 0.7273], ["S", "4c", 0.272, 0.25, 0.0076], ["S", "4c", 0.4511, 0.25, 0.596]], "relaxed_in": "r²SCAN+rVV10", "starting_structure": "a measured one from the Crystallography Open Database"}, "values": {"longitudinal_sound_speed_of_a_polycrystal_in_km/s": 3.98, "shear_sound_speed_of_a_polycrystal_in_km/s": 2.31, "Debye_mean_of_the_sound_speeds_in_km/s": 2.52, "highest_sound_speed_in_any_direction_in_km/s": 4.78, "lowest_sound_speed_in_any_direction_in_km/s": 1.87, "acoustic_impedance_of_a_polycrystal_in_MRayl": 18.7, "Debye_temperature_from_the_elastic_constants_in_K": 270, "least_lattice_thermal_conductivity_at_300_K_by_Cahill's_model_in_W/(m_K)": 0.59, "lattice_thermal_conductivity_at_300_K_by_Slack's_formula_in_W/(m_K)": 1.8}, "notes_on_the_results": {"notes": ["Sound, from the elastic constants by the DFT code's r²SCAN+rVV10: in a polycrystal 3.98 km/s lengthwise and 2.31 in shear, from a bulk modulus of 41.0 GPa, a shear modulus of 25.1 GPa and a density of 4.69 g/cm³. Its acoustic impedance is 18.7 MRayl.", "The three waves' speeds in km/s are 3.64, 2.88 and 2.14 along a; 4.77, 2.88 and 2.41 along b; 3.28, 2.41 and 2.14 along c. Over all directions they range from 1.87 to 4.78.", "Debye temperature: 270 K, from a mean speed of 2.52 km/s, which is over the single crystal's directions and weights the slowest waves most.", "Cahill's model gives 0.59 W/(m K) at 300 K for the conductivity that its lattice would have as a glass, which is roughly the least that it could have.", "Slack's formula gives 1.8 W/(m K) at 300 K, for 28 atoms in the primitive cell and a Grüneisen parameter of 1.48, which is only guessed from Poisson's ratio, 0.25. No scattering of phonons was calculated."]}, "run_times": {"this_calculation": ["r²SCAN+rVV10 relaxation in a fixed cell for the elastic constants, 9 runs (56 atoms, 54 k-points, spin-polarised): from 2.1 min (2 steps) to 9.3 min (6 steps) on 16 vCPUs, summing to 49 min.", "r²SCAN+rVV10 single point for the elastic constants (56 atoms, 54 k-points, spin-polarised): 1.7 min on 16 vCPUs (Intel Xeon).", "Together these used 13 vCPU-hours."]}}